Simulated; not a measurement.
{"formula": "CaZrO3", "space_group": "Pnma", "property": "the elastic constants, and the bulk, shear and Young's moduli", "method": {"name": "small strains, starting from the crystal as relaxed in vdW-DF-cx", "program": "VASP 6.6.1", "run_in": "vdW-DF-cx", "as_run": ["VASP strained the relaxed crystal, in vdW-DF-cx."], "in_general": "The cell is strained slightly along each independent direction, its atoms are relaxed, and the elastic constants are read from the stresses, in the ground state's own method and magnetic order. The moduli are Hill's means for a dense polycrystal at 0 K. They say how a perfect crystal gives at first, and nothing of when it yields or breaks. Our DFT code, VASP or ABINIT gives the forces and stresses, and our own scripts fit the constants to them. Outside our DFT code they also relax the atoms, and they correct VASP's stress for its cutoff."}, "notes": ["VASP strained the relaxed crystal, in vdW-DF-cx."], "caution": "Some of these results are doubtful; see the notes after them.", "values": {"bulk_modulus_in_GPa": null, "shear_modulus_in_GPa": null, "Young's_modulus_in_GPa": null}, "structure": {"cell": {"a": 5.759, "b": 7.989, "c": 5.56}, "sites": [["Ca", "4c", 0.0526, 0.25, 0.4859], ["Zr", "4a", 0, 0, 0], ["O", "4c", 0.4578, 0.25, 0.6094], ["O", "8d", 0.1994, 0.5581, 0.6966]], "relaxed_in": "vdW-DF-cx", "starting_structure": "a measured one from the Crystallography Open Database"}, "notes_on_the_results": {"notes": ["Stiffness: no reliable result. Two cells with opposite strains lie on average 0.05 meV per atom lower than they would if their stress were linear in the strain, so the stresses give no reliable elastic constants. That happens where the atoms are about to shift off their places, and any strain of that kind tips them.", "A linear fit to the stresses all the same gives, in GPa, C₁₁ = 303, C₁₂ = 88.0, C₁₃ = 116, C₂₂ = 284, C₂₃ = 87.9, C₃₃ = 257, C₄₄ = 80.9, C₅₅ = 94.8, C₆₆ = 92.9 (atoms relaxed under strains of about 1%, x along a and y in the plane of a and b). Hill's mean of those gives a bulk modulus of 158 GPa and a shear modulus of 90.0 GPa. These numbers may be far off, and don't count as results."]}, "run_times": {"this_calculation": ["The learned potential PET-OMat, finite-difference Hessian to precondition DFT's relaxation, 7 runs (20 atoms): 8 to 10 s each on 4 vCPUs (Intel Xeon), summing to 62 s.", "VASP, vdW-DF-cx relaxation in a fixed cell for the elastic constants, 7 runs (20 atoms, 72 k-points): from 1.9 min (2 steps) to 5.0 min (3 steps) on 32 vCPUs (AMD EPYC), summing to 26 min.", "Together these used 14 vCPU-hours."]}}